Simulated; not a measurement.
{"formula": "La2ZnSb4", "space_group": "P-4m2", "property": "plasma frequency and Fermi velocity", "method": {"name": "r²SCAN+rVV10", "program": "The DFT code and BoltzTraP2 26.3.1", "known_error": "In our tests on 28 metals, its plasma frequencies missed the measured ones by 13% in the median and were mostly too high, most of all in the magnets Fe and FeSn, at 1.7 and 2.6 times the measured."}, "notes": ["BoltzTraP2 interpolated the bands from 660 irreducible k-points. The sums over the Fermi surface are at 300 K, without spin–orbit coupling. The plasma frequency is Drude's, unscreened. All electrons are taken to have one mean free path λ, which isn't calculated. Correlations that make electrons heavier are left out."], "structure": {"cell": {"a": 4.412, "c": 10.22}, "sites": [["La", "2g", 0, 0.5, 0.2475], ["Zn", "1a", 0, 0, 0], ["Sb", "1c", 0.5, 0.5, 0.5], ["Sb", "1d", 0, 0, 0.5], ["Sb", "2g", 0, 0.5, 0.854]], "relaxed_in": "r²SCAN+rVV10", "starting_structure": "a calculated one from the Materials Project"}, "values": {"plasma_frequency_eV": 4.43, "rms_fermi_velocity_1e5_m_per_s": 7.67, "resistivity_times_mean_free_path_1e-16_ohm_m2": 23.0, "lowest_plasma_frequency_eV": 1.76, "highest_plasma_frequency_eV": 5.28, "resistivity_times_mean_free_path_along_best_axis_1e-16_ohm_m2": 17.4, "resistivity_times_mean_free_path_along_worst_axis_1e-16_ohm_m2": 65.8}, "ground_state": {"method": "r²SCAN+rVV10", "program": "dft", "energy_above_hull_meV_per_atom": 0, "magnetic_order": "none"}, "notes_on_the_results": {"notes": ["The plasma frequency is 5.28 eV in the ab plane and 1.76 along c, with a root mean square of 4.43. On their own k-mesh, these sums have 0.36 states per eV and atom at the Fermi level.", "The resistivity times λ is 17.4 × 10⁻¹⁶ Ω m² in the ab plane and 65.8 along c, with a harmonic mean of 23.0."]}, "run_times": {"this_property": ["r²SCAN+rVV10 single point with band energies (7 atoms, 256 k-points, bands at 50 k-points): 30 s on 4 vCPUs (AMD EPYC).", "r²SCAN+rVV10 single point with band energies, 6 runs (7 atoms, 256 k-points): from 14 s (bands at 115 k-points) to 32 s (bands at 320 k-points) on 16 vCPUs (AMD EPYC), summing to 2.4 min.", "BoltzTraP2, band interpolation and Boltzmann transport, 4 runs (7 atoms, 5 bands): from 5 s (115 irreducible k-points) to 7 s (252 irreducible k-points) on 4 vCPUs (AMD EPYC), summing to 24 s.", "Together these used 41 vCPU-minutes."]}}